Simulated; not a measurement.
{"material": "Pd₂B on InGaAs₂(110)", "family": "metallic compounds on III–V and II–VI semiconductors", "design": {"semiconductor": "InGaAs2", "face": "(110)", "contact": "Pd2B"}, "name": "Pd₂B on InGaAs₂(110)", "semiconductor": "InGaAs2", "semiconductor_face": "(110)", "contact": "Pd2B", "contact_structure": "relaxed from COD 1511294", "contact_space_group": "Pnnm", "spin": "none, so any magnetic order is left out", "terminating_element": null, "segregated_element": null, "method": "Periodic cells of alternating semiconductor and contact, each with two interfaces and its own orientation of the contact, which takes the strain. The learned potential PET-MAD chose each cell's endings and arrangement. Our DFT code then relaxed all but the semiconductor's middle in r²SCAN (PAW, 480 eV). A barrier joins r²SCAN's Fermi level to the bulk's HSE06 band edges through the electrostatic potential in that middle, with spin–orbit coupling in the valence edge. It and the interface energy are means of the cell's two interfaces. The interface energy is against the bulk semiconductor and the strained contact, whose strain energy is the learned potential's, at the chemical potentials given, which are in the middle of any range that is left free, and against the pure element for any added atoms. That with no reservoir has each cell at the potentials that favour it least, of those that the two crystals allow with the difference between the two mixed elements held as given. A relaxation has settled once its forces are under 0.12 eV/Å and the next step promises under 0.03 eV, or once they are under 0.35 eV/Å and two steps have gained under 0.03 eV.", "check_against_measurements": {"summary": "This method failed its comparison with measurements on such contacts. Against 47 published barriers of cleanly laid contacts on III–V crystals, nearly all pure metals and two on an antimony-covered face, it was 0.30 eV off (root mean square), and 0.19 eV too low on average. The difference between two contacts on one crystal was 0.22 eV off, which is worse than the 0.17 eV of predicting none, though the difference between two semiconductors under one metal did beat that. These compounds, the ordered alloys and interface energies are unchecked. So these values are this method's, and aren't known to be a real contact's.", "properties": {}}, "notes": ["arsenic's chemical potential is against its layers as r²SCAN relaxed them, which lie much further apart than in grey arsenic", "every interface is clean and at 0 K; the search lets the outer 3 to 4 Å of each crystal mix, which for a reactive metal can take up most or all of the contact, as that may be only 11 Å thick", "the search is short and can miss the lowest arrangement, and the barriers have no image lowering or band bending", "the k-mesh is shifted to leave out the zone's centre, so states at a band's very edge aren't sampled; a negative barrier means that the Fermi level lies in the band, and its size is rough", "VASP supplied the band edges' small steps from the k-mesh to the true extrema, and the spin–orbit shift", "the two mixed elements' chemical potentials differ as the energies of formation of InAs and GaAs do, or as nearly as the contact allows", "InGaAs₂ is an ordered crystal, which stands for the alloy with equal parts"], "caution": "Some of these results are doubtful; see the notes after them.", "electron_barrier_eV": -0.01, "hole_barrier_eV": 0.53, "hse06_band_gap_eV": 0.52, "interface_energy_J_per_m2": 0.58, "interface_energy_with_no_reservoir_J_per_m2": 0.81, "values_are": "means over the cells", "cells_without_a_result": 0, "barrier_standard_error_eV": 0.07, "barrier_standard_error_is": "from the 0.14 eV by which such a contact's cells usually scatter", "chemical_potentials_against_the_elements_eV": {"In": -0.36, "Ga": -0.49, "As": -0.36, "Pd": -0.21, "B": -0.43}, "cells": [{"contact_face": "(111)", "contact_strains_percent": [4.1, -3.5], "area_angstrom2": 98.4, "formula": "As52B31Ga25In28Pd74", "electron_barrier_eV": 0.04, "hole_barrier_eV": 0.48, "interface_energy_J_per_m2": 0.52, "k_mesh": [4, 2, 1], "largest_force_eV_per_angstrom": 0.116, "relaxation_settled": true, "thickest_mixed_layer_angstrom": 1.9, "contact_atoms": 105, "contact_atoms_over_3.6_angstrom_from_the_semiconductors": 67, "structure_from_the_learned_potential": {"lattice_angstrom": [[0.0, 5.92, 0.0], [-16.617, 0.0, 0.0], [-1.089, 2.315, 41.036]], "species": ["Pd", "Pd", "Pd", "Pd", "Pd", "Pd", "B", "B", "B", "Pd", "Pd", "Pd", "Pd", "Pd", "Pd", "B", "B", "B", "Pd", "Pd", "Pd", "Pd", "Pd", "Pd", "Pd", "Pd", "B", "Pd", "Pd", "B", "Pd", "Pd", "Ga", "In", "In", "As", "As", "As", "In", "In", "As", "As", "Ga", "Ga", "As", "As", "Ga", "As", "Ga", "As", "As", "As", "As", "In", "In", "In", "In", "Ga", "Ga", "Ga", "Ga", "As", "As", "As", "As", "As", "In", "As", "In", "As", "In", "As", "In", "Ga", "As", "Ga", "As", "Ga", "As", "Ga", "As", "As", "In", "As", "In", "As", "In", "As", "In", "Ga", "As", "Ga", "As", "Ga", "As", "Ga", "As", "As", "In", "As", "In", "As", "In", "As", "In", "Ga", "As", "Ga", "As", "Ga", "As", "Ga", "As", "As", "As", "As", "As", "In", "In", "In", "In", "Ga", "Ga", "Ga", "As", "As", "Ga", "As", "As", "As", "As", "As", "Pd", "In", "In", "Pd", "Pd", "As", "In", "Pd", "Pd", "Pd", "Pd", "In", "Pd", "Pd", "B", "Pd", "B", "Pd", "Pd", "Pd", "Pd", "B", "B", "B", "Pd", "Pd", "Pd", "Pd", "Pd", "Pd", "B", "B", "B", "Pd", "Pd", "Pd", "Pd", "Pd", "Pd", "B", "B", "B", "Pd", "Pd", "Pd", "Pd", "Pd", "Pd", "B", "B", "B", "Pd", "Pd", "Pd", "Pd", "Pd", "Pd", "B", "B", "B", "Pd", "Pd", "Pd", "Pd", "Pd", "Pd", "B", "B", "B", "Pd", "Pd", "Pd", "Pd", "Pd", "Pd", "B", "B", "B"], "cartesian_positions_angstrom": [[-2.228, 3.482, -18.392], [-13.299, 5.496, -18.397], [-7.813, 1.507, -18.39], [-13.29, 2.494, -18.363], [-2.286, 0.51, -18.338], [-7.864, 4.468, -18.311], [-9.327, 2.914, -18.112], [-3.789, 4.856, -18.082], [-14.801, 0.988, -18.047], [-16.372, 2.35, -17.938], [-5.269, 3.37, -17.876], [-16.319, 5.403, -17.834], [-5.34, 0.348, -17.874], [-10.775, 1.34, -17.873], [-10.83, 4.349, -17.894], [-1.628, 2.004, -16.96], [-12.709, 4.068, -16.972], [-7.332, 6.033, -16.901], [-14.648, 3.842, -16.249], [-3.468, 4.876, -16.074], [-3.526, 2.038, -16.101], [-9.196, 2.735, -16.024], [-14.697, 0.917, -15.959], [-9.146, 5.711, -15.89], [-6.57, 1.791, -15.845], [-0.955, 3.706, -15.807], [-10.632, 1.178, -15.731], [-12.175, 5.659, -15.648], [-6.556, 4.606, -15.652], [-16.045, 5.293, -15.543], [-12.179, 2.579, -15.588], [-1.054, 0.71, -15.491], [-4.874, 0.442, -14.746], [-14.385, 2.79, -13.744], [-2.23, 2.69, -13.744], [-8.315, 4.594, -13.689], [-16.529, 4.533, -13.61], [-12.422, 4.578, -13.435], [-10.38, 2.929, -13.467], [-6.21, 2.888, -13.424], [-4.136, 4.54, -13.23], [-14.533, 1.357, -11.546], [-0.014, 5.95, -11.478], [-8.292, 5.86, -11.462], [-2.082, 1.402, -11.461], [-10.354, 1.31, -11.442], [-12.454, 5.908, -11.367], [-6.232, 1.321, -11.354], [-4.12, 5.941, -11.228], [-16.596, 4.588, -9.394], [-8.318, 4.546, -9.356], [-12.461, 4.536, -9.326], [-4.149, 4.535, -9.238], [-14.547, 2.953, -9.428], [-2.043, 2.992, -9.358], [-10.38, 2.936, -9.365], [-6.251, 2.966, -9.302], [-16.598, 5.924, -7.276], [-8.32, 5.916, -7.268], [-12.472, 5.92, -7.261], [-4.14, 5.943, -7.222], [-14.536, 1.387, -7.311], [-2.056, 1.376, -7.29], [-10.391, 1.361, -7.276], [-6.235, 1.351, -7.254], [-12.462, 4.557, -5.193], [-14.54, 2.96, -5.193], [-8.308, 4.557, -5.193], [-10.385, 2.96, -5.193], [-4.154, 4.557, -5.193], [-6.231, 2.96, -5.193], [-16.617, 4.557, -5.193], [-2.077, 2.96, -5.193], [-12.462, 0.0, -3.116], [-14.54, 1.363, -3.116], [-8.308, 0.0, -3.116], [-10.385, 1.363, -3.116], [-4.154, 0.0, -3.116], [-6.231, 1.363, -3.116], [-16.617, 0.0, -3.116], [-2.077, 1.363, -3.116], [-12.462, 4.557, -1.038], [-14.54, 2.96, -1.038], [-8.308, 4.557, -1.038], [-10.385, 2.96, -1.038], [-4.154, 4.557, -1.038], [-6.231, 2.96, -1.038], [-16.617, 4.557, -1.038], [-2.077, 2.96, -1.038], [-12.462, 0.0, 1.038], [-14.54, 1.363, 1.038], [-8.308, 0.0, 1.038], [-10.385, 1.363, 1.038], [-4.154, 0.0, 1.038], [-6.231, 1.363, 1.038], [-16.617, 0.0, 1.038], [-2.077, 1.363, 1.038], [-12.462, 4.557, 3.116], [-14.54, 2.96, 3.116], [-8.308, 4.557, 3.116], [-10.385, 2.96, 3.116], [-4.154, 4.557, 3.116], [-6.231, 2.96, 3.116], [-16.617, 4.557, 3.116], [-2.077, 2.96, 3.116], [-12.462, 0.0, 5.193], [-14.54, 1.363, 5.193], [-8.308, 0.0, 5.193], [-10.385, 1.363, 5.193], [-4.154, 0.0, 5.193], [-6.231, 1.363, 5.193], [-16.617, 0.0, 5.193], [-2.077, 1.363, 5.193], [-12.501, 4.468, 7.19], [-8.305, 4.497, 7.237], [-4.144, 4.575, 7.252], [-16.582, 4.587, 7.312], [-2.042, 3.017, 7.249], [-6.192, 2.959, 7.273], [-10.396, 2.929, 7.309], [-14.591, 2.906, 7.306], [-12.61, 5.948, 9.096], [-8.343, 5.871, 9.242], [-4.114, 5.988, 9.274], [-2.01, 1.374, 9.291], [-10.448, 1.242, 9.365], [-16.572, 5.914, 9.429], [-6.29, 1.362, 9.398], [-14.547, 1.476, 9.512], [-3.864, 4.309, 11.1], [-13.159, 4.69, 11.293], [-8.167, 4.725, 11.474], [-13.362, 2.289, 11.52], [-6.108, 3.002, 11.587], [-1.748, 2.471, 11.626], [-5.448, 6.241, 11.711], [-10.756, 4.582, 11.743], [-0.27, 5.001, 11.872], [-10.697, 1.764, 11.931], [-14.812, 4.495, 13.078], [-9.053, 6.093, 13.42], [-3.51, 5.071, 13.457], [-12.47, 6.044, 13.444], [-15.034, 1.677, 13.445], [-3.722, 2.075, 13.469], [-9.081, 3.228, 13.535], [-5.103, 0.453, 13.736], [-0.966, 0.686, 13.675], [-10.686, 4.777, 13.81], [-1.03, 3.616, 13.916], [-12.21, 3.197, 13.901], [-6.562, 4.798, 13.95], [-6.602, 1.869, 13.995], [-2.941, 3.55, 14.76], [-8.532, 1.673, 14.805], [-13.958, 5.399, 14.782], [-10.517, 1.191, 15.573], [-15.929, 5.184, 15.629], [-4.84, 3.298, 15.785], [-4.909, 6.19, 15.815], [-10.499, 4.216, 15.798], [-16.065, 2.205, 15.827], [-0.888, 0.669, 15.832], [-11.99, 2.653, 15.906], [-6.433, 4.683, 15.998], [-13.43, 1.061, 16.089], [-2.319, 5.055, 16.155], [-7.889, 3.137, 16.228], [-2.397, 2.075, 16.16], [-7.989, 6.109, 16.235], [-13.532, 4.038, 16.284], [-9.883, 5.787, 17.12], [-15.47, 3.777, 17.125], [-4.284, 1.815, 17.143], [-6.2, 1.494, 18.058], [-11.762, 5.428, 18.036], [-0.703, 3.452, 18.072], [-6.258, 4.444, 18.085], [-11.807, 2.413, 17.995], [-0.726, 0.482, 18.0], [-7.741, 2.899, 18.318], [-13.321, 0.9, 18.236], [-2.206, 4.891, 18.278], [-9.243, 1.36, 18.52], [-14.811, 5.3, 18.506], [-3.679, 3.339, 18.525], [-9.281, 4.314, 18.527], [-14.829, 2.315, 18.518], [-3.731, 0.368, 18.56], [-11.176, 3.948, 19.401], [-0.091, 1.967, 19.435], [-5.638, 5.962, 19.47], [-7.546, 5.618, 20.372], [-13.075, 3.638, 20.301], [-1.98, 1.697, 20.364], [-7.586, 2.647, 20.393], [-13.127, 0.667, 20.341], [-2.034, 4.656, 20.373], [-9.072, 1.102, 20.622], [-14.615, 5.04, 20.59], [-3.516, 3.11, 20.625], [-10.562, 5.473, 20.823], [-16.082, 3.494, 20.847], [-5.013, 1.554, 20.849], [-10.617, 2.504, 20.815], [-16.142, 0.539, 20.865], [-5.077, 4.492, 20.864], [-12.504, 2.201, 21.728], [-1.416, 0.291, 21.804], [-6.957, 4.188, 21.815]]}, "structure_relaxed_in_r2scan": {"lattice_angstrom": [[0.0, 5.92, 0.0], [-16.617, 0.0, 0.0], [-1.126, 2.34, 41.078]], "species": ["Pd", "Pd", "Pd", "Pd", "Pd", "Pd", "B", "B", "B", "Pd", "Pd", "Pd", "Pd", "Pd", "Pd", "B", "B", "B", "Pd", "Pd", "Pd", "Pd", "Pd", "Pd", "Pd", "Pd", "B", "Pd", "Pd", "B", "Pd", "Pd", "Ga", "In", "In", "As", "As", "As", "In", "In", "As", "As", "Ga", "Ga", "As", "As", "Ga", "As", "Ga", "As", "As", "As", "As", "In", "In", "In", "In", "Ga", "Ga", "Ga", "Ga", "As", "As", "As", "As", "As", "In", "As", "In", "As", "In", "As", "In", "Ga", "As", "Ga", "As", "Ga", "As", "Ga", "As", "As", "In", "As", "In", "As", "In", "As", "In", "Ga", "As", "Ga", "As", "Ga", "As", "Ga", "As", "As", "In", "As", "In", "As", "In", "As", "In", "Ga", "As", "Ga", "As", "Ga", "As", "Ga", "As", "As", "As", "As", "As", "In", "In", "In", "In", "Ga", "Ga", "Ga", "As", "As", "Ga", "As", "As", "As", "As", "As", "Pd", "In", "In", "Pd", "Pd", "As", "In", "Pd", "Pd", "Pd", "Pd", "In", "Pd", "Pd", "B", "Pd", "B", "Pd", "Pd", "Pd", "Pd", "B", "B", "B", "Pd", "Pd", "Pd", "Pd", "Pd", "Pd", "B", "B", "B", "Pd", "Pd", "Pd", "Pd", "Pd", "Pd", "B", "B", "B", "Pd", "Pd", "Pd", "Pd", "Pd", "Pd", "B", "B", "B", "Pd", "Pd", "Pd", "Pd", "Pd", "Pd", "B", "B", "B", "Pd", "Pd", "Pd", "Pd", "Pd", "Pd", "B", "B", "B", "Pd", "Pd", "Pd", "Pd", "Pd", "Pd", "B", "B", "B"], "cartesian_positions_angstrom": [[-2.218, 3.506, -18.408], [-13.297, 5.507, -18.344], [-7.796, 1.536, -18.374], [-13.273, 2.493, -18.376], [-2.301, 0.52, -18.347], [-7.87, 4.486, -18.324], [-9.315, 2.93, -18.092], [-3.779, 4.865, -18.097], [-14.803, 1.004, -18.048], [-16.406, 2.312, -17.951], [-5.263, 3.386, -17.897], [-16.296, 5.378, -17.841], [-5.334, 0.327, -17.935], [-10.731, 1.312, -17.849], [-10.848, 4.318, -17.902], [-1.668, 2.028, -16.977], [-12.715, 4.058, -16.938], [-7.296, 6.038, -16.91], [-14.671, 3.78, -16.274], [-3.5, 4.868, -16.084], [-3.536, 2.055, -16.095], [-9.19, 2.735, -16.005], [-14.695, 0.888, -15.964], [-9.123, 5.686, -15.899], [-6.534, 1.802, -15.875], [-0.979, 3.683, -15.776], [-10.605, 1.168, -15.717], [-12.162, 5.628, -15.608], [-6.556, 4.612, -15.647], [-16.057, 5.25, -15.579], [-12.182, 2.541, -15.601], [-1.024, 0.714, -15.541], [-4.88, 0.446, -14.755], [-14.381, 2.808, -13.747], [-2.281, 2.666, -13.738], [-8.306, 4.564, -13.672], [-16.502, 4.554, -13.605], [-12.441, 4.589, -13.366], [-10.408, 2.934, -13.492], [-6.201, 2.86, -13.434], [-4.143, 4.542, -13.223], [-14.547, 1.368, -11.53], [-0.026, 5.947, -11.49], [-8.284, 5.844, -11.479], [-2.08, 1.406, -11.435], [-10.345, 1.316, -11.45], [-12.458, 5.951, -11.35], [-6.239, 1.319, -11.336], [-4.124, 5.944, -11.236], [-16.6, 4.601, -9.391], [-8.32, 4.555, -9.35], [-12.456, 4.546, -9.326], [-4.152, 4.541, -9.236], [-14.547, 2.97, -9.436], [-2.043, 3.004, -9.354], [-10.373, 2.941, -9.38], [-6.255, 2.973, -9.308], [-16.598, 5.929, -7.276], [-8.321, 5.919, -7.27], [-12.472, 5.921, -7.263], [-4.143, 5.943, -7.225], [-14.536, 1.391, -7.312], [-2.058, 1.374, -7.287], [-10.393, 1.365, -7.278], [-6.238, 1.354, -7.253], [-12.462, 4.557, -5.193], [-14.54, 2.96, -5.193], [-8.308, 4.557, -5.193], [-10.385, 2.96, -5.193], [-4.154, 4.557, -5.193], [-6.231, 2.96, -5.193], [-16.617, 4.557, -5.193], [-2.077, 2.96, -5.193], [-12.462, 0.0, -3.116], [-14.54, 1.363, -3.116], [-8.308, 0.0, -3.116], [-10.385, 1.363, -3.116], [-4.154, 0.0, -3.116], [-6.231, 1.363, -3.116], [-16.617, 0.0, -3.116], [-2.077, 1.363, -3.116], [-12.462, 4.557, -1.038], [-14.54, 2.96, -1.038], [-8.308, 4.557, -1.038], [-10.385, 2.96, -1.038], [-4.154, 4.557, -1.038], [-6.231, 2.96, -1.038], [-16.617, 4.557, -1.038], [-2.077, 2.96, -1.038], [-12.462, 0.0, 1.038], [-14.54, 1.363, 1.038], [-8.308, 0.0, 1.038], [-10.385, 1.363, 1.038], [-4.154, 0.0, 1.038], [-6.231, 1.363, 1.038], [-16.617, 0.0, 1.038], [-2.077, 1.363, 1.038], [-12.462, 4.557, 3.116], [-14.54, 2.96, 3.116], [-8.308, 4.557, 3.116], [-10.385, 2.96, 3.116], [-4.154, 4.557, 3.116], [-6.231, 2.96, 3.116], [-16.617, 4.557, 3.116], [-2.077, 2.96, 3.116], [-12.462, 0.0, 5.193], [-14.54, 1.363, 5.193], [-8.308, 0.0, 5.193], [-10.385, 1.363, 5.193], [-4.154, 0.0, 5.193], [-6.231, 1.363, 5.193], [-16.617, 0.0, 5.193], [-2.077, 1.363, 5.193], [-12.5, 4.473, 7.174], [-8.3, 4.482, 7.215], [-4.138, 4.57, 7.229], [-16.585, 4.613, 7.298], [-2.03, 3.02, 7.248], [-6.184, 2.949, 7.295], [-10.395, 2.926, 7.319], [-14.601, 2.924, 7.289], [-12.63, 5.96, 9.091], [-8.338, 5.834, 9.25], [-4.094, 5.969, 9.256], [-2.011, 1.38, 9.277], [-10.438, 1.207, 9.322], [-16.572, 5.926, 9.435], [-6.29, 1.311, 9.381], [-14.549, 1.511, 9.48], [-3.921, 4.273, 11.039], [-13.162, 4.782, 11.292], [-8.226, 4.674, 11.457], [-13.349, 2.388, 11.463], [-6.167, 2.997, 11.552], [-1.764, 2.47, 11.627], [-5.292, 6.35, 11.701], [-10.78, 4.474, 11.751], [-0.363, 4.96, 11.768], [-10.733, 1.71, 11.905], [-14.869, 4.664, 13.07], [-9.1, 6.061, 13.436], [-3.488, 5.049, 13.434], [-12.402, 6.03, 13.556], [-15.006, 1.764, 13.408], [-3.66, 2.046, 13.509], [-9.05, 3.191, 13.534], [-5.065, 0.45, 13.74], [-0.864, 0.638, 13.668], [-10.702, 4.683, 13.793], [-1.019, 3.582, 13.938], [-12.232, 3.107, 13.917], [-6.529, 4.817, 13.888], [-6.579, 1.876, 14.013], [-2.923, 3.551, 14.772], [-8.508, 1.638, 14.819], [-14.022, 5.457, 14.81], [-10.462, 1.232, 15.646], [-15.934, 5.186, 15.677], [-4.837, 3.301, 15.793], [-4.938, 6.182, 15.819], [-10.529, 4.253, 15.799], [-16.048, 2.201, 15.822], [-0.899, 0.658, 15.811], [-11.971, 2.653, 15.941], [-6.447, 4.632, 15.958], [-13.381, 1.054, 16.14], [-2.337, 5.044, 16.18], [-7.908, 3.11, 16.247], [-2.403, 2.054, 16.155], [-7.973, 6.06, 16.22], [-13.514, 4.055, 16.264], [-9.864, 5.78, 17.154], [-15.43, 3.755, 17.133], [-4.283, 1.808, 17.143], [-6.189, 1.523, 18.094], [-11.734, 5.463, 18.113], [-0.668, 3.495, 18.109], [-6.266, 4.457, 18.084], [-11.804, 2.439, 18.035], [-0.739, 0.51, 18.004], [-7.735, 2.9, 18.341], [-13.305, 0.895, 18.275], [-2.192, 4.891, 18.301], [-9.217, 1.344, 18.542], [-14.785, 5.272, 18.528], [-3.647, 3.32, 18.536], [-9.287, 4.29, 18.546], [-14.849, 2.269, 18.502], [-3.736, 0.348, 18.548], [-11.177, 3.951, 19.448], [-0.105, 1.974, 19.45], [-5.631, 5.956, 19.475], [-7.543, 5.662, 20.391], [-13.091, 3.649, 20.339], [-1.977, 1.738, 20.411], [-7.634, 2.692, 20.426], [-13.185, 0.71, 20.393], [-2.066, 4.685, 20.401], [-9.091, 1.114, 20.654], [-14.622, 5.045, 20.62], [-3.534, 3.127, 20.648], [-10.568, 5.468, 20.862], [-16.066, 3.479, 20.873], [-5.011, 1.55, 20.848], [-10.653, 2.487, 20.843], [-16.169, 0.52, 20.866], [-5.102, 4.49, 20.883], [-12.538, 2.223, 21.795], [-1.431, 0.304, 21.837], [-6.987, 4.237, 21.852]]}}, {"contact_face": "(111)", "contact_strains_percent": [4.0, -3.5], "area_angstrom2": 98.4, "formula": "As52B31Ga25In28Pd74", "electron_barrier_eV": -0.03, "hole_barrier_eV": 0.55, "interface_energy_J_per_m2": 0.56, "k_mesh": [4, 2, 1], "largest_force_eV_per_angstrom": 0.106, "relaxation_settled": true, "thickest_mixed_layer_angstrom": 1.2, "contact_atoms": 105, "contact_atoms_over_3.6_angstrom_from_the_semiconductors": 71, "structure_from_the_learned_potential": {"lattice_angstrom": [[-4.154, 5.92, 0.0], [-12.462, -5.92, 0.0], [-5.764, -1.96, 40.965]], "species": ["Pd", "Pd", "Pd", "Pd", "Pd", "Pd", "B", "B", "B", "Pd", "Pd", "Pd", "Pd", "Pd", "Pd", "B", "B", "B", "Pd", "Pd", "Pd", "Pd", "Pd", "Pd", "B", "B", "B", "Pd", "Pd", "Pd", "Pd", "Pd", "Pd", "Pd", "Pd", "In", "In", "As", "In", "As", "As", "As", "In", "Ga", "As", "As", "Ga", "Ga", "As", "Ga", "As", "As", "As", "As", "As", "In", "In", "In", "In", "Ga", "Ga", "Ga", "Ga", "As", "As", "As", "As", "As", "In", "As", "In", "As", "In", "As", "In", "Ga", "As", "Ga", "As", "Ga", "As", "Ga", "As", "As", "In", "As", "In", "As", "In", "As", "In", "Ga", "As", "Ga", "As", "Ga", "As", "Ga", "As", "As", "In", "As", "In", "As", "In", "As", "In", "Ga", "As", "Ga", "As", "Ga", "As", "Ga", "As", "As", "As", "As", "As", "In", "In", "In", "In", "Ga", "Ga", "Ga", "As", "Ga", "As", "As", "As", "As", "As", "As", "Pd", "In", "In", "In", "As", "In", "Ga", "Pd", "Pd", "B", "Pd", "Pd", "Pd", "Pd", "Pd", "Pd", "Pd", "Pd", "Pd", "B", "B", "B", "Pd", "Pd", "Pd", "Pd", "Pd", "Pd", "B", "B", "B", "Pd", "Pd", "Pd", "Pd", "Pd", "Pd", "B", "B", "B", "Pd", "Pd", "Pd", "Pd", "Pd", "Pd", "B", "B", "B", "Pd", "Pd", "Pd", "Pd", "Pd", "Pd", "B", "B", "B", "Pd", "Pd", "Pd", "Pd", "Pd", "Pd", "B", "B", "B", "Pd", "Pd", "Pd", "Pd", "Pd", "Pd", "B", "B", "B"], "cartesian_positions_angstrom": [[-9.178, -2.616, -18.445], [-14.697, -2.593, -18.43], [-7.81, 3.332, -18.424], [-14.051, 0.306, -18.417], [-8.502, 0.333, -18.382], [-2.947, 0.268, -18.376], [-10.976, -3.643, -18.248], [-3.982, 2.243, -18.22], [-9.576, 2.28, -18.175], [-5.754, 1.175, -17.996], [-5.044, 4.204, -17.992], [-11.998, -1.694, -18.019], [-11.36, 1.244, -17.96], [-6.469, -1.706, -17.958], [-12.752, -4.658, -17.952], [-8.362, -1.27, -17.002], [-13.853, -1.214, -16.985], [-6.855, 4.622, -16.941], [-10.685, -3.885, -16.231], [-3.797, 2.071, -16.177], [-9.367, 2.058, -16.119], [-15.652, -0.819, -15.965], [-4.495, -0.937, -15.94], [-10.158, -0.864, -16.001], [-5.552, 0.946, -15.915], [-12.503, -4.852, -15.858], [-11.113, 1.038, -15.831], [-6.643, 2.829, -15.845], [-8.017, -3.006, -15.711], [-7.426, 0.017, -15.656], [-13.416, -2.817, -15.702], [-12.883, 0.068, -15.554], [-1.78, 0.014, -15.527], [-5.221, 0.956, -13.91], [-12.175, -4.562, -13.832], [-10.041, -2.779, -13.762], [-2.588, 2.238, -13.744], [-12.39, -1.508, -13.703], [-10.326, 2.801, -13.612], [-7.978, -1.139, -13.522], [-3.824, 4.704, -13.438], [-4.213, -1.359, -13.399], [-6.063, 3.436, -13.308], [-12.536, -0.114, -11.54], [-10.317, -4.448, -11.585], [-10.428, 1.258, -11.516], [-8.282, 0.039, -11.354], [-4.069, 5.984, -11.321], [-6.202, 1.426, -11.431], [-4.154, 0.004, -11.257], [-2.066, 1.323, -11.349], [-12.46, -1.36, -9.388], [-8.282, -1.368, -9.336], [-4.108, 4.595, -9.295], [-4.195, -1.43, -9.284], [-10.373, -2.938, -9.413], [-10.42, 2.88, -9.416], [-2.061, 2.982, -9.324], [-6.192, 3.024, -9.321], [-12.464, -0.003, -7.276], [-8.302, -0.001, -7.257], [-4.164, -0.008, -7.246], [-4.138, 5.954, -7.227], [-10.372, -4.528, -7.307], [-10.386, 1.352, -7.286], [-6.223, 1.369, -7.282], [-2.083, 1.358, -7.27], [-12.462, -1.363, -5.193], [-14.54, -2.96, -5.193], [-8.308, -1.363, -5.193], [-10.385, -2.96, -5.193], [-4.154, -1.363, -5.193], [-10.385, 2.96, -5.193], [-4.154, 4.557, -5.193], [-6.231, 2.96, -5.193], [-12.462, 0.0, -3.116], [-2.077, 1.363, -3.116], [-8.308, 0.0, -3.116], [-10.385, -4.557, -3.116], [-4.154, 0.0, -3.116], [-10.385, 1.363, -3.116], [-16.617, 0.0, -3.116], [-6.231, 1.363, -3.116], [-12.462, -1.363, -1.038], [-14.54, -2.96, -1.038], [-8.308, -1.363, -1.038], [-10.385, -2.96, -1.038], [-4.154, -1.363, -1.038], [-10.385, 2.96, -1.038], [-4.154, 4.557, -1.038], [-6.231, 2.96, -1.038], [-12.462, 0.0, 1.038], [-2.077, 1.363, 1.038], [-8.308, 0.0, 1.038], [-10.385, -4.557, 1.038], [-4.154, 0.0, 1.038], [-10.385, 1.363, 1.038], [-16.617, 0.0, 1.038], [-6.231, 1.363, 1.038], [-12.462, -1.363, 3.116], [-14.54, -2.96, 3.116], [-8.308, -1.363, 3.116], [-10.385, -2.96, 3.116], [-4.154, -1.363, 3.116], [-6.231, -2.96, 3.116], [-4.154, 4.557, 3.116], [-6.231, 2.96, 3.116], [-12.462, 0.0, 5.193], [-2.077, 1.363, 5.193], [-8.308, 0.0, 5.193], [-10.385, -4.557, 5.193], [-4.154, 0.0, 5.193], [-10.385, 1.363, 5.193], [-16.617, 0.0, 5.193], [-6.231, 1.363, 5.193], [-8.306, -1.396, 7.237], [-4.162, -1.371, 7.253], [-12.488, -1.342, 7.255], [-4.127, 4.523, 7.304], [-6.22, 3.007, 7.21], [-10.424, -2.927, 7.247], [-10.382, 2.952, 7.274], [-2.051, 2.914, 7.316], [-4.136, 0.09, 9.213], [-12.515, 0.092, 9.253], [-8.373, -0.112, 9.32], [-6.275, 1.352, 9.301], [-4.162, 5.782, 9.44], [-10.484, -4.552, 9.314], [-10.375, 1.359, 9.368], [-2.02, 1.374, 9.455], [-8.289, -1.587, 11.367], [-12.68, -1.157, 11.388], [-3.536, -1.066, 11.395], [-6.014, -0.43, 11.355], [-5.996, 2.582, 11.588], [-10.141, 2.376, 11.77], [-10.942, -3.902, 11.791], [-3.759, 4.698, 11.833], [-2.019, 2.519, 11.902], [-10.594, -0.778, 12.61], [-8.469, 0.408, 13.034], [-14.062, -0.052, 13.197], [-4.872, -0.698, 13.188], [-8.067, 3.197, 13.33], [-3.017, 0.4, 13.324], [-9.228, -2.764, 13.43], [-12.723, -5.121, 13.45], [-12.298, -2.365, 13.714], [-5.301, 4.055, 13.721], [-6.625, -1.76, 13.748], [-5.757, 1.143, 13.824], [-11.366, 1.186, 13.863], [-13.271, 1.388, 14.548], [-7.629, 1.518, 14.622], [-1.82, 1.575, 14.607], [-10.136, -0.925, 15.397], [-15.573, -1.023, 15.448], [-4.578, -0.932, 15.476], [-10.884, -4.067, 15.55], [-3.756, 2.006, 15.545], [-9.424, 1.972, 15.619], [-11.815, -2.029, 15.712], [-4.878, 3.908, 15.718], [-6.356, -2.01, 15.766], [-12.911, -0.138, 15.984], [-6.706, 2.897, 15.993], [-1.773, -0.074, 15.976], [-7.422, -0.088, 16.005], [-13.625, -3.028, 16.066], [-8.155, -3.086, 16.045], [-9.278, 0.284, 16.899], [-14.792, 0.23, 16.91], [-3.655, 0.345, 16.866], [-4.736, 3.683, 17.818], [-6.166, -2.225, 17.842], [-11.647, -2.234, 17.831], [-5.474, 0.749, 17.876], [-11.05, 0.732, 17.917], [-12.409, -5.192, 17.948], [-6.546, 2.698, 18.074], [-7.961, -3.233, 18.113], [-13.426, -3.234, 18.151], [-7.609, 4.635, 18.245], [-8.992, -1.291, 18.296], [-14.512, -1.312, 18.33], [-8.31, 1.632, 18.332], [-13.869, 1.602, 18.344], [-2.754, 1.646, 18.33], [-10.824, -0.882, 19.266], [-3.899, 5.02, 19.268], [-5.287, -0.873, 19.226], [-6.382, 2.524, 20.163], [-11.935, 2.506, 20.195], [-13.303, -3.435, 20.219], [-7.104, -0.46, 20.239], [-12.642, -0.462, 20.25], [-5.74, 5.449, 20.214], [-8.151, 1.497, 20.428], [-13.712, 1.472, 20.436], [-2.631, 1.48, 20.421], [-9.227, 3.436, 20.599], [-10.608, -2.495, 20.62], [-3.676, 3.426, 20.631], [-9.927, 0.465, 20.674], [-15.486, 0.446, 20.698], [-4.406, 0.464, 20.643], [-12.445, -2.089, 21.604], [-5.512, 3.863, 21.595], [-6.885, -2.075, 21.61]]}, "structure_relaxed_in_r2scan": {"lattice_angstrom": [[-4.154, 5.92, 0.0], [-12.462, -5.92, 0.0], [-5.693, -2.032, 40.968]], "species": ["Pd", "Pd", "Pd", "Pd", "Pd", "Pd", "B", "B", "B", "Pd", "Pd", "Pd", "Pd", "Pd", "Pd", "B", "B", "B", "Pd", "Pd", "Pd", "Pd", "Pd", "Pd", "B", "B", "B", "Pd", "Pd", "Pd", "Pd", "Pd", "Pd", "Pd", "Pd", "In", "In", "As", "In", "As", "As", "As", "In", "Ga", "As", "As", "Ga", "Ga", "As", "Ga", "As", "As", "As", "As", "As", "In", "In", "In", "In", "Ga", "Ga", "Ga", "Ga", "As", "As", "As", "As", "As", "In", "As", "In", "As", "In", "As", "In", "Ga", "As", "Ga", "As", "Ga", "As", "Ga", "As", "As", "In", "As", "In", "As", "In", "As", "In", "Ga", "As", "Ga", "As", "Ga", "As", "Ga", "As", "As", "In", "As", "In", "As", "In", "As", "In", "Ga", "As", "Ga", "As", "Ga", "As", "Ga", "As", "As", "As", "As", "As", "In", "In", "In", "In", "Ga", "Ga", "Ga", "As", "Ga", "As", "As", "As", "As", "As", "As", "Pd", "In", "In", "In", "As", "In", "Ga", "Pd", "Pd", "B", "Pd", "Pd", "Pd", "Pd", "Pd", "Pd", "Pd", "Pd", "Pd", "B", "B", "B", "Pd", "Pd", "Pd", "Pd", "Pd", "Pd", "B", "B", "B", "Pd", "Pd", "Pd", "Pd", "Pd", "Pd", "B", "B", "B", "Pd", "Pd", "Pd", "Pd", "Pd", "Pd", "B", "B", "B", "Pd", "Pd", "Pd", "Pd", "Pd", "Pd", "B", "B", "B", "Pd", "Pd", "Pd", "Pd", "Pd", "Pd", "B", "B", "B", "Pd", "Pd", "Pd", "Pd", "Pd", "Pd", "B", "B", "B"], "cartesian_positions_angstrom": [[-9.181, -2.607, -18.451], [-14.716, -2.566, -18.433], [-7.837, 3.374, -18.428], [-14.083, 0.332, -18.391], [-8.52, 0.366, -18.345], [-2.977, 0.306, -18.377], [-10.99, -3.613, -18.243], [-4.01, 2.271, -18.223], [-9.597, 2.307, -18.184], [-5.761, 1.156, -17.982], [-5.056, 4.212, -18.011], [-12.017, -1.697, -18.04], [-11.372, 1.253, -17.951], [-6.488, -1.711, -17.972], [-12.756, -4.659, -17.956], [-8.355, -1.279, -17.01], [-13.85, -1.225, -16.996], [-6.858, 4.639, -16.979], [-10.675, -3.882, -16.231], [-3.781, 2.09, -16.183], [-9.346, 2.054, -16.125], [-15.655, -0.851, -15.946], [-4.506, -0.972, -15.952], [-10.167, -0.865, -16.023], [-5.529, 0.946, -15.93], [-12.5, -4.873, -15.898], [-11.113, 1.042, -15.841], [-6.625, 2.829, -15.864], [-8.03, -3.021, -15.704], [-7.419, 0.017, -15.654], [-13.342, -2.806, -15.675], [-12.887, 0.068, -15.565], [-1.811, 0.032, -15.577], [-5.213, 0.928, -13.927], [-12.18, -4.683, -13.876], [-10.081, -2.755, -13.76], [-2.539, 2.237, -13.752], [-12.395, -1.452, -13.682], [-10.333, 2.767, -13.644], [-7.967, -1.138, -13.526], [-3.788, 4.657, -13.366], [-4.213, -1.389, -13.417], [-6.04, 3.409, -13.323], [-12.539, -0.103, -11.541], [-10.332, -4.441, -11.574], [-10.433, 1.261, -11.5], [-8.282, 0.047, -11.365], [-4.061, 5.971, -11.303], [-6.192, 1.394, -11.42], [-4.154, -0.016, -11.263], [-2.063, 1.306, -11.337], [-12.461, -1.341, -9.376], [-8.282, -1.355, -9.333], [-4.107, 4.596, -9.266], [-4.186, -1.44, -9.271], [-10.37, -2.931, -9.419], [-10.421, 2.885, -9.421], [-2.054, 2.981, -9.33], [-6.18, 3.008, -9.332], [-12.464, 0.001, -7.278], [-8.301, 0.002, -7.264], [-4.158, -0.007, -7.252], [-4.138, 5.956, -7.224], [-10.374, -4.522, -7.304], [-10.387, 1.358, -7.282], [-6.222, 1.368, -7.278], [-2.081, 1.361, -7.266], [-12.462, -1.363, -5.193], [-14.54, -2.96, -5.193], [-8.308, -1.363, -5.193], [-10.385, -2.96, -5.193], [-4.154, -1.363, -5.193], [-10.385, 2.96, -5.193], [-4.154, 4.557, -5.193], [-6.231, 2.96, -5.193], [-12.462, 0.0, -3.116], [-2.077, 1.363, -3.116], [-8.308, 0.0, -3.116], [-10.385, -4.557, -3.116], [-4.154, 0.0, -3.116], [-10.385, 1.363, -3.116], [-16.617, 0.0, -3.116], [-6.231, 1.363, -3.116], [-12.462, -1.363, -1.038], [-14.54, -2.96, -1.038], [-8.308, -1.363, -1.038], [-10.385, -2.96, -1.038], [-4.154, -1.363, -1.038], [-10.385, 2.96, -1.038], [-4.154, 4.557, -1.038], [-6.231, 2.96, -1.038], [-12.462, 0.0, 1.038], [-2.077, 1.363, 1.038], [-8.308, 0.0, 1.038], [-10.385, -4.557, 1.038], [-4.154, 0.0, 1.038], [-10.385, 1.363, 1.038], [-16.617, 0.0, 1.038], [-6.231, 1.363, 1.038], [-12.462, -1.363, 3.116], [-14.54, -2.96, 3.116], [-8.308, -1.363, 3.116], [-10.385, -2.96, 3.116], [-4.154, -1.363, 3.116], [-6.231, -2.96, 3.116], [-4.154, 4.557, 3.116], [-6.231, 2.96, 3.116], [-12.462, 0.0, 5.193], [-2.077, 1.363, 5.193], [-8.308, 0.0, 5.193], [-10.385, -4.557, 5.193], [-4.154, 0.0, 5.193], [-10.385, 1.363, 5.193], [-16.617, 0.0, 5.193], [-6.231, 1.363, 5.193], [-8.325, -1.386, 7.224], [-4.163, -1.362, 7.246], [-12.501, -1.337, 7.258], [-4.137, 4.522, 7.259], [-6.227, 2.994, 7.226], [-10.436, -2.928, 7.256], [-10.389, 2.964, 7.276], [-2.063, 2.91, 7.324], [-4.168, 0.075, 9.239], [-12.532, 0.08, 9.282], [-8.406, -0.072, 9.303], [-6.306, 1.35, 9.286], [-4.195, 5.749, 9.409], [-10.515, -4.576, 9.284], [-10.414, 1.382, 9.36], [-2.041, 1.37, 9.442], [-8.327, -1.54, 11.324], [-12.722, -1.036, 11.495], [-3.552, -1.098, 11.407], [-5.995, -0.482, 11.42], [-5.987, 2.603, 11.565], [-10.148, 2.439, 11.756], [-10.937, -3.926, 11.774], [-3.896, 4.576, 11.673], [-2.005, 2.588, 11.892], [-10.574, -0.79, 12.655], [-8.463, 0.408, 13.055], [-14.066, 0.063, 13.326], [-4.877, -0.687, 13.278], [-8.067, 3.184, 13.349], [-3.059, 0.44, 13.289], [-9.194, -2.804, 13.385], [-12.751, -5.158, 13.38], [-12.32, -2.388, 13.668], [-5.286, 4.068, 13.747], [-6.631, -1.763, 13.788], [-5.76, 1.191, 13.826], [-11.282, 1.226, 13.89], [-13.201, 1.423, 14.606], [-7.629, 1.525, 14.638], [-1.826, 1.537, 14.587], [-10.123, -0.954, 15.387], [-15.6, -0.993, 15.468], [-4.598, -0.899, 15.481], [-10.88, -4.054, 15.532], [-3.746, 2.021, 15.561], [-9.411, 1.996, 15.665], [-11.804, -2.054, 15.698], [-4.896, 3.901, 15.737], [-6.359, -2.01, 15.8], [-12.885, -0.166, 15.972], [-6.699, 2.876, 16.023], [-1.799, -0.079, 15.958], [-7.415, -0.086, 16.014], [-13.606, -3.055, 16.032], [-8.16, -3.087, 16.063], [-9.278, 0.284, 16.908], [-14.761, 0.249, 16.912], [-3.66, 0.365, 16.886], [-4.731, 3.699, 17.827], [-6.186, -2.188, 17.864], [-11.633, -2.215, 17.814], [-5.46, 0.786, 17.916], [-11.046, 0.751, 17.94], [-12.4, -5.19, 17.935], [-6.545, 2.712, 18.101], [-7.961, -3.234, 18.132], [-13.403, -3.237, 18.128], [-7.612, 4.627, 18.23], [-8.979, -1.294, 18.298], [-14.488, -1.324, 18.305], [-8.298, 1.609, 18.341], [-13.87, 1.594, 18.351], [-2.716, 1.626, 18.326], [-10.817, -0.888, 19.274], [-3.88, 5.009, 19.265], [-5.273, -0.864, 19.242], [-6.386, 2.534, 20.181], [-11.93, 2.502, 20.206], [-13.293, -3.418, 20.209], [-7.083, -0.46, 20.262], [-12.629, -0.474, 20.27], [-5.717, 5.432, 20.221], [-8.138, 1.471, 20.427], [-13.692, 1.443, 20.44], [-2.595, 1.457, 20.421], [-9.206, 3.4, 20.576], [-10.583, -2.532, 20.599], [-3.647, 3.392, 20.619], [-9.908, 0.43, 20.69], [-15.46, 0.4, 20.696], [-4.369, 0.433, 20.657], [-12.408, -2.126, 21.609], [-5.478, 3.834, 21.598], [-6.852, -2.111, 21.598]]}}, {"contact_face": "(111)", "contact_strains_percent": [4.7, -4.1], "area_angstrom2": 98.4, "formula": "As48B31Ga24In24Pd75", "electron_barrier_eV": -0.12, "hole_barrier_eV": 0.64, "interface_energy_J_per_m2": 0.64, "k_mesh": [4, 2, 1], "largest_force_eV_per_angstrom": 0.118, "relaxation_settled": true, "thickest_mixed_layer_angstrom": 0.4, "contact_atoms": 106, "contact_atoms_over_3.6_angstrom_from_the_semiconductors": 71, "structure_from_the_learned_potential": {"lattice_angstrom": [[0.0, 5.92, 0.0], [-16.617, 0.0, 0.0], [-4.002, 2.846, 38.636]], "species": ["Pd", "Pd", "Pd", "Pd", "Pd", "Pd", "B", "B", "B", "Pd", "Pd", "Pd", "Pd", "Pd", "Pd", "B", "B", "B", "Pd", "Pd", "Pd", "Pd", "Pd", "Pd", "Pd", "B", "Pd", "Pd", "Pd", "Pd", "Pd", "As", "As", "Ga", "Pd", "As", "Ga", "Ga", "Ga", "As", "In", "As", "In", "As", "As", "As", "In", "In", "Ga", "Ga", "Ga", "Ga", "As", "As", "As", "As", "As", "In", "As", "In", "As", "In", "As", "In", "Ga", "As", "Ga", "As", "Ga", "As", "Ga", "As", "As", "In", "As", "In", "As", "In", "As", "In", "Ga", "As", "Ga", "As", "Ga", "As", "Ga", "As", "As", "In", "As", "In", "As", "In", "As", "In", "Ga", "As", "Ga", "As", "Ga", "As", "Ga", "As", "As", "As", "As", "As", "In", "In", "In", "In", "Ga", "Ga", "Ga", "As", "Ga", "As", "As", "As", "As", "As", "In", "Pd", "In", "Pd", "As", "In", "As", "In", "Pd", "Pd", "Pd", "Pd", "Pd", "Pd", "B", "B", "B", "Pd", "Pd", "Pd", "Pd", "Pd", "Pd", "B", "B", "B", "Pd", "Pd", "Pd", "Pd", "Pd", "Pd", "B", "B", "B", "Pd", "Pd", "Pd", "Pd", "Pd", "Pd", "B", "B", "B", "Pd", "Pd", "Pd", "Pd", "Pd", "Pd", "B", "B", "B", "Pd", "Pd", "Pd", "Pd", "Pd", "Pd", "B", "B", "B", "Pd", "Pd", "Pd", "Pd", "Pd", "Pd", "B", "B", "B", "Pd", "Pd", "Pd", "Pd", "Pd", "Pd", "B", "B", "B"], "cartesian_positions_angstrom": [[-4.616, 3.055, -15.994], [-15.73, 1.097, -16.028], [-10.16, 5.066, -15.923], [-7.377, 4.049, -15.912], [-12.913, 5.976, -15.972], [-1.895, 2.002, -15.901], [-6.448, 2.061, -15.694], [-0.925, 6.013, -15.73], [-11.953, 4.011, -15.72], [-11.07, 2.102, -15.46], [-5.467, 6.144, -15.455], [-0.003, 4.085, -15.49], [-2.739, 5.019, -15.488], [-13.834, 3.079, -15.54], [-8.319, 1.123, -15.407], [-14.17, 1.2, -14.648], [-8.597, 5.147, -14.48], [-3.142, 3.138, -14.463], [-9.04, 3.295, -13.748], [-6.344, 2.534, -13.698], [-11.864, 4.089, -13.62], [-3.625, 1.303, -13.634], [-14.574, 5.24, -13.806], [-0.809, 6.008, -13.584], [-4.406, 4.403, -13.39], [-16.336, 4.148, -13.379], [-6.984, 5.376, -13.254], [-15.522, 2.212, -13.318], [-12.657, 1.36, -13.206], [-9.944, 6.099, -13.037], [-1.592, 3.224, -13.085], [-10.59, 2.403, -12.128], [-2.004, 1.192, -11.656], [-12.03, 5.513, -11.572], [-13.946, 3.768, -11.643], [-6.259, 1.381, -11.553], [-16.092, 5.532, -11.457], [-4.234, 5.853, -11.392], [-8.334, 5.896, -11.232], [-14.259, 1.27, -11.273], [-2.049, 2.906, -9.56], [-4.119, 4.518, -9.347], [-10.398, 2.885, -9.461], [-12.388, 4.585, -9.299], [-0.027, 4.551, -9.271], [-8.34, 4.515, -9.249], [-6.225, 2.966, -9.4], [-14.55, 3.026, -9.146], [-4.135, 5.912, -7.265], [-8.281, 5.922, -7.227], [-0.068, 5.947, -7.231], [-12.428, 5.949, -7.223], [-2.097, 1.416, -7.348], [-10.356, 1.365, -7.315], [-6.215, 1.363, -7.306], [-14.54, 1.314, -7.225], [-12.462, 4.557, -5.193], [-14.54, 2.96, -5.193], [-8.308, 4.557, -5.193], [-10.385, 2.96, -5.193], [-4.154, 4.557, -5.193], [-6.231, 2.96, -5.193], [-16.617, 4.557, -5.193], [-2.077, 2.96, -5.193], [-12.462, 0.0, -3.116], [-14.54, 1.363, -3.116], [-8.308, 0.0, -3.116], [-10.385, 1.363, -3.116], [-4.154, 0.0, -3.116], [-6.231, 1.363, -3.116], [-16.617, 0.0, -3.116], [-2.077, 1.363, -3.116], [-12.462, 4.557, -1.038], [-14.54, 2.96, -1.038], [-8.308, 4.557, -1.038], [-10.385, 2.96, -1.038], [-4.154, 4.557, -1.038], [-6.231, 2.96, -1.038], [-16.617, 4.557, -1.038], [-2.077, 2.96, -1.038], [-12.462, 0.0, 1.038], [-14.54, 1.363, 1.038], [-8.308, 0.0, 1.038], [-10.385, 1.363, 1.038], [-4.154, 0.0, 1.038], [-6.231, 1.363, 1.038], [-16.617, 0.0, 1.038], [-2.077, 1.363, 1.038], [-12.462, 4.557, 3.116], [-14.54, 2.96, 3.116], [-8.308, 4.557, 3.116], [-10.385, 2.96, 3.116], [-4.154, 4.557, 3.116], [-6.231, 2.96, 3.116], [-16.617, 4.557, 3.116], [-2.077, 2.96, 3.116], [-12.462, 0.0, 5.193], [-14.54, 1.363, 5.193], [-8.308, 0.0, 5.193], [-10.385, 1.363, 5.193], [-4.154, 0.0, 5.193], [-6.231, 1.363, 5.193], [-16.617, 0.0, 5.193], [-2.077, 1.363, 5.193], [-8.279, 4.532, 7.216], [-16.602, 4.539, 7.25], [-4.195, 4.526, 7.261], [-12.488, 4.557, 7.302], [-10.395, 3.0, 7.248], [-14.54, 2.954, 7.25], [-2.09, 2.999, 7.253], [-6.237, 2.89, 7.329], [-8.261, 5.903, 9.234], [-0.09, 5.913, 9.256], [-4.121, 5.865, 9.31], [-10.375, 1.329, 9.266], [-12.437, 5.932, 9.356], [-2.128, 1.392, 9.349], [-14.52, 1.394, 9.404], [-6.172, 1.365, 9.515], [-8.642, 4.5, 11.199], [-0.627, 4.201, 11.388], [-14.528, 3.156, 11.404], [-15.439, 6.029, 11.542], [-10.48, 2.544, 11.547], [-4.28, 2.308, 11.565], [-3.795, 4.853, 11.612], [-7.0, 2.554, 11.824], [-12.571, 5.18, 11.85], [-1.554, 1.278, 11.928], [-13.472, 1.326, 13.272], [-8.11, 5.524, 13.399], [-2.497, 3.421, 13.399], [-10.799, 0.418, 13.372], [-5.402, 4.252, 13.424], [-16.223, 2.393, 13.441], [-4.347, 2.355, 13.629], [-15.328, 0.49, 13.66], [-9.807, 4.47, 13.754], [-11.616, 3.458, 13.76], [-0.498, 5.318, 13.73], [-3.402, 0.452, 13.759], [-14.298, 4.52, 13.849], [-8.877, 2.503, 13.936], [-6.132, 1.453, 14.101], [-11.964, 1.55, 14.737], [-6.518, 5.437, 14.796], [-0.923, 3.503, 14.772], [-1.247, 1.551, 15.628], [-12.318, 5.558, 15.721], [-3.998, 2.505, 15.716], [-6.832, 3.584, 15.779], [-9.599, 4.458, 15.806], [-15.108, 0.53, 15.731], [-3.094, 0.577, 15.896], [-14.148, 4.531, 15.934], [-8.632, 2.533, 16.018], [-13.195, 2.622, 16.132], [-2.113, 4.609, 16.141], [-7.742, 0.596, 16.234], [-15.987, 3.53, 16.172], [-4.915, 5.513, 16.197], [-10.489, 1.597, 16.246], [-16.352, 1.625, 17.088], [-10.794, 5.614, 17.164], [-5.228, 3.617, 17.116], [-0.014, 5.644, 18.015], [-11.127, 3.699, 18.075], [-5.565, 1.708, 18.011], [-2.79, 0.677, 18.0], [-13.883, 4.6, 18.027], [-8.339, 2.636, 18.095], [-1.853, 4.675, 18.246], [-12.945, 2.682, 18.266], [-7.397, 0.712, 18.312], [-0.915, 2.746, 18.486], [-12.03, 0.762, 18.55], [-6.448, 4.72, 18.537], [-3.677, 3.677, 18.511], [-14.78, 1.707, 18.497], [-9.242, 5.653, 18.584], [-15.071, 5.726, 19.429], [-9.574, 3.75, 19.476], [-4.006, 1.776, 19.413], [-15.395, 3.814, 20.329], [-9.894, 1.844, 20.368], [-4.341, 5.796, 20.319], [-1.558, 4.756, 20.337], [-12.677, 2.78, 20.383], [-7.107, 0.827, 20.386], [-0.614, 2.83, 20.582], [-11.728, 0.87, 20.646], [-6.179, 4.831, 20.648], [-16.282, 0.91, 20.815], [-10.799, 4.855, 20.862], [-5.215, 2.896, 20.815], [-2.451, 1.831, 20.824], [-13.558, 5.799, 20.89], [-7.997, 3.8, 20.847], [-13.884, 3.896, 21.805], [-8.367, 1.927, 21.805], [-2.803, 5.856, 21.727]]}, "structure_relaxed_in_r2scan": {"lattice_angstrom": [[0.0, 5.92, 0.0], [-16.617, 0.0, 0.0], [-4.057, 2.825, 38.663]], "species": ["Pd", "Pd", "Pd", "Pd", "Pd", "Pd", "B", "B", "B", "Pd", "Pd", "Pd", "Pd", "Pd", "Pd", "B", "B", "B", "Pd", "Pd", "Pd", "Pd", "Pd", "Pd", "Pd", "B", "Pd", "Pd", "Pd", "Pd", "Pd", "As", "As", "Ga", "Pd", "As", "Ga", "Ga", "Ga", "As", "In", "As", "In", "As", "As", "As", "In", "In", "Ga", "Ga", "Ga", "Ga", "As", "As", "As", "As", "As", "In", "As", "In", "As", "In", "As", "In", "Ga", "As", "Ga", "As", "Ga", "As", "Ga", "As", "As", "In", "As", "In", "As", "In", "As", "In", "Ga", "As", "Ga", "As", "Ga", "As", "Ga", "As", "As", "In", "As", "In", "As", "In", "As", "In", "Ga", "As", "Ga", "As", "Ga", "As", "Ga", "As", "As", "As", "As", "As", "In", "In", "In", "In", "Ga", "Ga", "Ga", "As", "Ga", "As", "As", "As", "As", "As", "In", "Pd", "In", "Pd", "As", "In", "As", "In", "Pd", "Pd", "Pd", "Pd", "Pd", "Pd", "B", "B", "B", "Pd", "Pd", "Pd", "Pd", "Pd", "Pd", "B", "B", "B", "Pd", "Pd", "Pd", "Pd", "Pd", "Pd", "B", "B", "B", "Pd", "Pd", "Pd", "Pd", "Pd", "Pd", "B", "B", "B", "Pd", "Pd", "Pd", "Pd", "Pd", "Pd", "B", "B", "B", "Pd", "Pd", "Pd", "Pd", "Pd", "Pd", "B", "B", "B", "Pd", "Pd", "Pd", "Pd", "Pd", "Pd", "B", "B", "B", "Pd", "Pd", "Pd", "Pd", "Pd", "Pd", "B", "B", "B"], "cartesian_positions_angstrom": [[-4.644, 3.104, -15.998], [-15.75, 1.134, -16.005], [-10.166, 5.086, -15.894], [-7.409, 4.054, -15.932], [-12.924, 5.968, -15.961], [-1.949, 1.998, -15.895], [-6.452, 2.088, -15.705], [-0.93, 6.029, -15.722], [-11.953, 4.028, -15.72], [-11.011, 2.136, -15.492], [-5.462, 6.166, -15.461], [0.03, 4.116, -15.503], [-2.733, 5.026, -15.494], [-13.795, 3.064, -15.55], [-8.293, 1.114, -15.422], [-14.175, 1.202, -14.631], [-8.613, 5.133, -14.471], [-3.172, 3.162, -14.464], [-8.986, 3.273, -13.706], [-6.272, 2.501, -13.714], [-11.836, 4.079, -13.6], [-3.63, 1.332, -13.632], [-14.563, 5.244, -13.745], [-0.814, 6.019, -13.588], [-4.413, 4.447, -13.39], [-16.349, 4.17, -13.406], [-6.987, 5.364, -13.261], [-15.52, 2.232, -13.311], [-12.619, 1.395, -13.276], [-9.939, 6.118, -13.049], [-1.594, 3.233, -13.117], [-10.57, 2.39, -12.079], [-2.008, 1.211, -11.64], [-12.167, 5.563, -11.615], [-13.897, 3.661, -11.63], [-6.234, 1.411, -11.518], [-16.072, 5.421, -11.457], [-4.218, 5.898, -11.383], [-8.309, 5.941, -11.252], [-14.313, 1.205, -11.256], [-2.084, 2.886, -9.562], [-4.127, 4.534, -9.345], [-10.379, 2.925, -9.466], [-12.399, 4.578, -9.332], [-0.058, 4.527, -9.251], [-8.332, 4.547, -9.249], [-6.223, 2.97, -9.377], [-14.574, 3.009, -9.151], [-4.138, 5.905, -7.272], [-8.289, 5.936, -7.232], [-0.072, 5.95, -7.241], [-12.426, 5.942, -7.251], [-2.106, 1.413, -7.333], [-10.362, 1.38, -7.322], [-6.215, 1.363, -7.285], [-14.541, 1.306, -7.219], [-12.462, 4.557, -5.193], [-14.54, 2.96, -5.193], [-8.308, 4.557, -5.193], [-10.385, 2.96, -5.193], [-4.154, 4.557, -5.193], [-6.231, 2.96, -5.193], [-16.617, 4.557, -5.193], [-2.077, 2.96, -5.193], [-12.462, 0.0, -3.116], [-14.54, 1.363, -3.116], [-8.308, 0.0, -3.116], [-10.385, 1.363, -3.116], [-4.154, 0.0, -3.116], [-6.231, 1.363, -3.116], [-16.617, 0.0, -3.116], [-2.077, 1.363, -3.116], [-12.462, 4.557, -1.038], [-14.54, 2.96, -1.038], [-8.308, 4.557, -1.038], [-10.385, 2.96, -1.038], [-4.154, 4.557, -1.038], [-6.231, 2.96, -1.038], [-16.617, 4.557, -1.038], [-2.077, 2.96, -1.038], [-12.462, 0.0, 1.038], [-14.54, 1.363, 1.038], [-8.308, 0.0, 1.038], [-10.385, 1.363, 1.038], [-4.154, 0.0, 1.038], [-6.231, 1.363, 1.038], [-16.617, 0.0, 1.038], [-2.077, 1.363, 1.038], [-12.462, 4.557, 3.116], [-14.54, 2.96, 3.116], [-8.308, 4.557, 3.116], [-10.385, 2.96, 3.116], [-4.154, 4.557, 3.116], [-6.231, 2.96, 3.116], [-16.617, 4.557, 3.116], [-2.077, 2.96, 3.116], [-12.462, 0.0, 5.193], [-14.54, 1.363, 5.193], [-8.308, 0.0, 5.193], [-10.385, 1.363, 5.193], [-4.154, 0.0, 5.193], [-6.231, 1.363, 5.193], [-16.617, 0.0, 5.193], [-2.077, 1.363, 5.193], [-8.264, 4.543, 7.212], [-16.599, 4.538, 7.237], [-4.183, 4.534, 7.246], [-12.482, 4.559, 7.274], [-10.387, 3.017, 7.243], [-14.543, 2.956, 7.251], [-2.086, 2.99, 7.276], [-6.219, 2.894, 7.339], [-8.222, 5.964, 9.219], [-0.056, 5.897, 9.272], [-4.136, 5.845, 9.334], [-10.358, 1.333, 9.227], [-12.414, 5.918, 9.348], [-2.106, 1.344, 9.332], [-14.477, 1.388, 9.38], [-6.154, 1.419, 9.532], [-8.774, 4.617, 11.151], [-0.539, 4.168, 11.335], [-14.5, 3.123, 11.398], [-15.402, 6.081, 11.539], [-10.497, 2.58, 11.501], [-4.382, 2.329, 11.618], [-3.761, 4.834, 11.598], [-7.058, 2.734, 11.856], [-12.619, 5.135, 11.755], [-1.588, 1.242, 11.934], [-13.453, 1.294, 13.288], [-8.104, 5.419, 13.431], [-2.494, 3.397, 13.41], [-10.773, 0.36, 13.32], [-5.36, 4.3, 13.455], [-16.247, 2.39, 13.417], [-4.326, 2.373, 13.693], [-15.33, 0.498, 13.677], [-9.83, 4.415, 13.814], [-11.64, 3.42, 13.729], [-0.487, 5.301, 13.7], [-3.399, 0.434, 13.793], [-14.291, 4.513, 13.842], [-8.916, 2.456, 13.928], [-6.138, 1.452, 14.023], [-11.901, 1.529, 14.707], [-6.492, 5.454, 14.813], [-0.915, 3.5, 14.778], [-1.256, 1.572, 15.638], [-12.33, 5.573, 15.729], [-3.995, 2.51, 15.758], [-6.831, 3.579, 15.774], [-9.594, 4.44, 15.843], [-15.161, 0.473, 15.744], [-3.073, 0.57, 15.911], [-14.124, 4.494, 15.913], [-8.606, 2.513, 16.022], [-13.124, 2.631, 16.122], [-2.039, 4.649, 16.151], [-7.676, 0.6, 16.244], [-15.967, 3.521, 16.176], [-4.889, 5.496, 16.196], [-10.44, 1.556, 16.23], [-16.351, 1.631, 17.087], [-10.798, 5.602, 17.168], [-5.247, 3.611, 17.136], [-0.07, 5.692, 18.079], [-11.157, 3.721, 18.11], [-5.587, 1.724, 18.064], [-2.84, 0.661, 18.03], [-13.925, 4.574, 18.019], [-8.356, 2.632, 18.104], [-1.872, 4.676, 18.277], [-12.95, 2.686, 18.268], [-7.402, 0.719, 18.342], [-0.9, 2.766, 18.483], [-12.003, 0.779, 18.537], [-6.415, 4.752, 18.55], [-3.677, 3.671, 18.513], [-14.747, 1.664, 18.443], [-9.229, 5.636, 18.577], [-15.086, 5.716, 19.425], [-9.576, 3.752, 19.482], [-4.015, 1.784, 19.441], [-15.429, 3.812, 20.342], [-9.935, 1.856, 20.384], [-4.388, 5.827, 20.387], [-1.609, 4.726, 20.376], [-12.747, 2.734, 20.401], [-7.162, 0.807, 20.423], [-0.629, 2.824, 20.596], [-11.749, 0.851, 20.638], [-6.196, 4.82, 20.666], [-16.246, 0.939, 20.826], [-10.811, 4.84, 20.87], [-5.209, 2.907, 20.843], [-2.44, 1.805, 20.818], [-13.56, 5.766, 20.859], [-8.01, 3.787, 20.862], [-13.91, 3.882, 21.81], [-8.409, 1.934, 21.822], [-2.826, 5.859, 21.762]]}}, {"contact_face": "(001)", "contact_strains_percent": [5.8, -3.9], "area_angstrom2": 98.4, "formula": "As52B34Ga24In29Pd79", "electron_barrier_eV": 0.07, "hole_barrier_eV": 0.45, "interface_energy_J_per_m2": 0.59, "k_mesh": [4, 2, 1], "largest_force_eV_per_angstrom": 0.105, "relaxation_settled": true, "thickest_mixed_layer_angstrom": 0.5, "contact_atoms": 113, "contact_atoms_over_3.6_angstrom_from_the_semiconductors": 71, "structure_from_the_learned_potential": {"lattice_angstrom": [[4.154, 5.92, 0.0], [-12.462, 5.92, 0.0], [-3.476, -1.749, 42.178]], "species": ["Pd", "Pd", "Pd", "Pd", "Pd", "Pd", "Pd", "Pd", "B", "B", "B", "B", "B", "Pd", "Pd", "B", "Pd", "Pd", "B", "B", "Pd", "Pd", "Pd", "Pd", "Pd", "Pd", "Pd", "Pd", "Pd", "Pd", "Pd", "Pd", "B", "In", "As", "In", "As", "In", "As", "In", "As", "Ga", "Ga", "As", "As", "As", "As", "Ga", "Ga", "As", "As", "As", "As", "In", "In", "In", "In", "Ga", "Ga", "Ga", "Ga", "As", "As", "As", "As", "As", "In", "As", "In", "As", "In", "As", "In", "Ga", "As", "Ga", "As", "Ga", "As", "Ga", "As", "As", "In", "As", "In", "As", "In", "As", "In", "Ga", "As", "Ga", "As", "Ga", "As", "Ga", "As", "As", "In", "As", "In", "As", "In", "As", "In", "Ga", "As", "Ga", "As", "Ga", "As", "Ga", "As", "As", "As", "As", "As", "In", "In", "In", "In", "Ga", "Ga", "Ga", "As", "As", "Ga", "As", "As", "As", "In", "As", "As", "In", "In", "As", "In", "Pd", "Pd", "Pd", "Pd", "Pd", "Pd", "Pd", "In", "B", "B", "B", "Pd", "B", "Pd", "Pd", "B", "Pd", "Pd", "Pd", "Pd", "Pd", "Pd", "Pd", "Pd", "B", "B", "Pd", "Pd", "Pd", "B", "Pd", "B", "Pd", "B", "B", "B", "B", "Pd", "Pd", "Pd", "Pd", "Pd", "Pd", "Pd", "Pd", "B", "B", "B", "B", "Pd", "Pd", "Pd", "Pd", "Pd", "Pd", "Pd", "Pd", "B", "B", "B", "B", "Pd", "Pd", "Pd", "Pd", "Pd", "Pd", "Pd", "Pd", "B", "B", "B", "B", "Pd", "Pd", "Pd", "Pd", "Pd", "Pd", "Pd", "Pd"], "cartesian_positions_angstrom": [[-0.16, 1.158, -18.263], [0.922, 3.892, -18.225], [-5.245, 6.858, -18.214], [-7.456, 8.542, -18.198], [-1.259, 5.603, -18.149], [-4.228, 2.304, -18.155], [-6.414, 4.218, -18.159], [-10.476, 5.295, -18.154], [2.407, 5.555, -18.174], [-2.736, 3.96, -18.125], [-3.781, 8.525, -18.135], [-8.913, 6.856, -18.106], [0.348, 2.506, -16.734], [-8.948, 10.469, -16.757], [-10.09, 7.843, -16.703], [-5.888, 5.629, -16.653], [-2.58, 7.679, -16.669], [-3.883, 4.822, -16.662], [-6.867, 9.836, -16.636], [-0.617, 6.85, -16.551], [-1.645, 3.074, -16.583], [-4.85, 9.32, -16.566], [1.446, 6.376, -16.471], [-7.906, 6.109, -16.44], [-0.112, 1.064, -15.269], [0.989, 3.94, -15.218], [-4.292, 2.436, -15.186], [-4.905, 6.882, -15.192], [-1.547, 5.588, -15.126], [-7.637, 8.588, -15.138], [-10.432, 5.24, -15.031], [-6.23, 4.41, -14.97], [2.615, 5.282, -14.984], [-10.139, 7.841, -14.016], [-3.99, 4.854, -13.891], [-2.548, 7.861, -13.943], [-8.215, 5.128, -13.752], [-1.991, 2.422, -13.847], [-8.377, 10.684, -13.649], [-5.546, 8.819, -13.503], [-0.357, 4.493, -13.307], [-4.134, 5.849, -11.417], [-8.265, 6.028, -11.396], [-2.12, 1.293, -11.466], [-10.383, 7.321, -11.459], [-6.146, 7.332, -11.406], [-2.114, 7.273, -11.423], [-8.307, 11.842, -11.358], [-0.048, 5.9, -11.304], [-8.284, 4.616, -9.356], [-4.16, 4.51, -9.353], [-8.279, 10.465, -9.325], [-0.029, 4.532, -9.277], [-2.088, 2.923, -9.386], [-2.109, 8.896, -9.36], [-10.384, 8.923, -9.36], [-6.176, 8.908, -9.32], [-4.148, 5.906, -7.274], [-8.299, 5.944, -7.255], [-8.306, 11.849, -7.255], [-0.008, 5.927, -7.238], [-2.086, 7.288, -7.286], [-10.382, 7.297, -7.294], [-2.08, 1.359, -7.281], [-6.21, 7.288, -7.266], [-8.308, 4.557, -5.193], [-6.231, 8.88, -5.193], [-4.154, 4.557, -5.193], [-6.231, 2.96, -5.193], [-8.308, 10.478, -5.193], [-10.385, 8.88, -5.193], [0.0, 4.557, -5.193], [-2.077, 2.96, -5.193], [-8.308, 5.92, -3.116], [-6.231, 7.283, -3.116], [-4.154, 5.92, -3.116], [-2.077, 7.283, -3.116], [-12.462, 5.92, -3.116], [-10.385, 7.283, -3.116], [0.0, 5.92, -3.116], [-2.077, 1.363, -3.116], [-8.308, 4.557, -1.038], [-6.231, 8.88, -1.038], [-4.154, 4.557, -1.038], [-6.231, 2.96, -1.038], [-8.308, 10.478, -1.038], [-10.385, 8.88, -1.038], [0.0, 4.557, -1.038], [-2.077, 2.96, -1.038], [-8.308, 5.92, 1.038], [-6.231, 7.283, 1.038], [-4.154, 5.92, 1.038], [-2.077, 7.283, 1.038], [-12.462, 5.92, 1.038], [-10.385, 7.283, 1.038], [0.0, 5.92, 1.038], [-2.077, 1.363, 1.038], [-8.308, 4.557, 3.116], [-6.231, 8.88, 3.116], [-4.154, 4.557, 3.116], [-2.077, 8.88, 3.116], [-8.308, 10.478, 3.116], [-10.385, 8.88, 3.116], [0.0, 4.557, 3.116], [-2.077, 2.96, 3.116], [-8.308, 5.92, 5.193], [-6.231, 7.283, 5.193], [-4.154, 5.92, 5.193], [-2.077, 7.283, 5.193], [-12.462, 5.92, 5.193], [-10.385, 7.283, 5.193], [0.0, 5.92, 5.193], [-2.077, 1.363, 5.193], [0.011, 4.496, 7.249], [-4.155, 4.531, 7.203], [-8.334, 10.433, 7.234], [-8.296, 4.626, 7.342], [-2.108, 8.926, 7.213], [-2.085, 2.944, 7.277], [-6.201, 8.929, 7.265], [-10.389, 8.806, 7.337], [-0.011, 5.861, 9.28], [-8.343, 11.759, 9.3], [-4.194, 5.926, 9.196], [-2.085, 7.229, 9.194], [2.051, 7.256, 9.351], [-8.271, 5.961, 9.487], [-6.189, 7.376, 9.394], [-10.445, 7.21, 9.469], [-8.702, 10.39, 11.384], [-1.725, 8.63, 11.32], [-4.264, 4.806, 11.386], [0.075, 5.096, 11.72], [-2.558, 2.364, 11.726], [-10.377, 8.299, 11.89], [-8.2, 5.214, 11.972], [-5.376, 7.897, 11.881], [2.402, 5.931, 12.922], [-2.274, 4.77, 12.908], [-0.522, 7.1, 13.166], [-6.022, 5.638, 13.164], [-8.015, 7.652, 13.031], [-0.182, 2.919, 13.097], [-3.403, 9.023, 13.265], [-7.093, 10.406, 13.427], [-0.509, 1.073, 14.201], [-2.03, 7.979, 14.482], [-1.178, 3.996, 14.617], [-10.939, 7.036, 14.475], [-1.564, 5.854, 14.62], [-3.644, 6.437, 14.701], [-9.666, 9.543, 14.567], [-7.213, 6.656, 14.619], [-4.76, 3.68, 14.662], [-2.39, 2.137, 14.677], [-5.779, 8.276, 14.691], [-8.829, 5.195, 14.667], [0.578, 5.253, 14.927], [3.127, 6.095, 16.059], [-3.152, 8.925, 16.133], [0.008, 2.862, 16.142], [-4.306, 5.063, 16.198], [-10.334, 8.353, 16.084], [-2.243, 4.565, 16.313], [-8.292, 7.618, 16.164], [-6.292, 5.68, 16.205], [-5.132, 9.677, 16.165], [-0.949, 7.224, 16.228], [1.134, 6.745, 16.276], [-7.144, 10.306, 16.155], [-2.149, 8.069, 17.75], [-7.266, 6.718, 17.744], [-8.221, 11.224, 17.667], [-0.972, 3.72, 17.774], [-3.686, 6.476, 17.777], [-8.755, 5.059, 17.747], [-9.72, 9.559, 17.717], [-2.515, 2.11, 17.815], [-4.786, 3.8, 17.812], [-5.75, 8.335, 17.737], [-10.879, 6.94, 17.645], [0.526, 5.35, 17.833], [-5.185, 9.657, 19.3], [-10.331, 8.203, 19.265], [1.057, 6.695, 19.352], [-4.162, 5.146, 19.341], [-1.022, 7.253, 19.335], [-6.212, 5.792, 19.312], [-7.198, 10.311, 19.274], [0.081, 2.852, 19.323], [-3.16, 9.006, 19.309], [-8.29, 7.615, 19.314], [3.133, 6.109, 19.286], [-2.094, 4.601, 19.333], [-2.095, 8.131, 20.891], [-7.24, 6.698, 20.883], [-8.284, 11.16, 20.867], [-0.999, 3.733, 20.878], [-3.615, 6.504, 20.888], [-8.744, 5.06, 20.87], [-9.792, 9.509, 20.867], [-2.512, 2.099, 20.886], [-4.736, 3.855, 20.914], [-5.737, 8.341, 20.866], [-10.906, 6.862, 20.847], [0.504, 5.363, 20.887], [-5.165, 9.668, 22.426], [-10.375, 8.17, 22.425], [1.074, 6.705, 22.418], [-4.161, 5.184, 22.467], [-1.0, 7.274, 22.453], [-6.191, 5.831, 22.463], [-7.218, 10.245, 22.421], [0.036, 2.83, 22.436], [-3.134, 9.025, 22.455], [-8.315, 7.594, 22.428], [3.123, 6.066, 22.471], [-2.097, 4.62, 22.42]]}, "structure_relaxed_in_r2scan": {"lattice_angstrom": [[4.154, 5.92, 0.0], [-12.462, 5.92, 0.0], [-3.481, -1.743, 42.146]], "species": ["Pd", "Pd", "Pd", "Pd", "Pd", "Pd", "Pd", "Pd", "B", "B", "B", "B", "B", "Pd", "Pd", "B", "Pd", "Pd", "B", "B", "Pd", "Pd", "Pd", "Pd", "Pd", "Pd", "Pd", "Pd", "Pd", "Pd", "Pd", "Pd", "B", "In", "As", "In", "As", "In", "As", "In", "As", "Ga", "Ga", "As", "As", "As", "As", "Ga", "Ga", "As", "As", "As", "As", "In", "In", "In", "In", "Ga", "Ga", "Ga", "Ga", "As", "As", "As", "As", "As", "In", "As", "In", "As", "In", "As", "In", "Ga", "As", "Ga", "As", "Ga", "As", "Ga", "As", "As", "In", "As", "In", "As", "In", "As", "In", "Ga", "As", "Ga", "As", "Ga", "As", "Ga", "As", "As", "In", "As", "In", "As", "In", "As", "In", "Ga", "As", "Ga", "As", "Ga", "As", "Ga", "As", "As", "As", "As", "As", "In", "In", "In", "In", "Ga", "Ga", "Ga", "As", "As", "Ga", "As", "As", "As", "In", "As", "As", "In", "In", "As", "In", "Pd", "Pd", "Pd", "Pd", "Pd", "Pd", "Pd", "In", "B", "B", "B", "Pd", "B", "Pd", "Pd", "B", "Pd", "Pd", "Pd", "Pd", "Pd", "Pd", "Pd", "Pd", "B", "B", "Pd", "Pd", "Pd", "B", "Pd", "B", "Pd", "B", "B", "B", "B", "Pd", "Pd", "Pd", "Pd", "Pd", "Pd", "Pd", "Pd", "B", "B", "B", "B", "Pd", "Pd", "Pd", "Pd", "Pd", "Pd", "Pd", "Pd", "B", "B", "B", "B", "Pd", "Pd", "Pd", "Pd", "Pd", "Pd", "Pd", "Pd", "B", "B", "B", "B", "Pd", "Pd", "Pd", "Pd", "Pd", "Pd", "Pd", "Pd"], "cartesian_positions_angstrom": [[-0.16, 1.129, -18.235], [0.926, 3.869, -18.194], [-5.264, 6.878, -18.23], [-7.471, 8.515, -18.19], [-1.248, 5.582, -18.143], [-4.217, 2.314, -18.147], [-6.406, 4.192, -18.148], [-10.458, 5.279, -18.141], [2.422, 5.493, -18.158], [-2.735, 3.966, -18.14], [-3.777, 8.51, -18.12], [-8.94, 6.865, -18.093], [0.324, 2.484, -16.708], [-8.921, 10.44, -16.718], [-10.137, 7.787, -16.658], [-5.889, 5.63, -16.681], [-2.565, 7.644, -16.68], [-3.862, 4.864, -16.694], [-6.832, 9.786, -16.65], [-0.6, 6.855, -16.551], [-1.662, 3.061, -16.583], [-4.795, 9.351, -16.538], [1.456, 6.36, -16.486], [-7.911, 6.106, -16.435], [-0.153, 1.047, -15.225], [0.97, 3.934, -15.212], [-4.272, 2.484, -15.231], [-4.921, 6.902, -15.246], [-1.511, 5.572, -15.137], [-7.635, 8.52, -15.163], [-10.512, 5.215, -15.039], [-6.235, 4.413, -14.998], [2.606, 5.262, -14.989], [-10.187, 7.876, -13.962], [-3.963, 4.876, -13.904], [-2.498, 7.842, -13.952], [-8.247, 5.257, -13.826], [-2.011, 2.459, -13.812], [-8.426, 10.61, -13.614], [-5.512, 8.858, -13.551], [-0.351, 4.497, -13.261], [-4.136, 5.834, -11.452], [-8.262, 6.057, -11.428], [-2.116, 1.296, -11.438], [-10.396, 7.308, -11.412], [-6.134, 7.358, -11.424], [-2.12, 7.264, -11.4], [-8.306, 11.832, -11.375], [-0.051, 5.918, -11.306], [-8.279, 4.63, -9.371], [-4.168, 4.522, -9.35], [-8.281, 10.468, -9.321], [-0.033, 4.549, -9.272], [-2.094, 2.937, -9.389], [-2.114, 8.898, -9.363], [-10.393, 8.932, -9.35], [-6.168, 8.912, -9.329], [-4.148, 5.907, -7.277], [-8.298, 5.941, -7.266], [-8.308, 11.85, -7.26], [-0.01, 5.931, -7.239], [-2.086, 7.292, -7.284], [-10.382, 7.298, -7.29], [-2.081, 1.364, -7.282], [-6.21, 7.292, -7.269], [-8.308, 4.557, -5.193], [-6.231, 8.88, -5.193], [-4.154, 4.557, -5.193], [-6.231, 2.96, -5.193], [-8.308, 10.478, -5.193], [-10.385, 8.88, -5.193], [0.0, 4.557, -5.193], [-2.077, 2.96, -5.193], [-8.308, 5.92, -3.116], [-6.231, 7.283, -3.116], [-4.154, 5.92, -3.116], [-2.077, 7.283, -3.116], [-12.462, 5.92, -3.116], [-10.385, 7.283, -3.116], [0.0, 5.92, -3.116], [-2.077, 1.363, -3.116], [-8.308, 4.557, -1.038], [-6.231, 8.88, -1.038], [-4.154, 4.557, -1.038], [-6.231, 2.96, -1.038], [-8.308, 10.478, -1.038], [-10.385, 8.88, -1.038], [0.0, 4.557, -1.038], [-2.077, 2.96, -1.038], [-8.308, 5.92, 1.038], [-6.231, 7.283, 1.038], [-4.154, 5.92, 1.038], [-2.077, 7.283, 1.038], [-12.462, 5.92, 1.038], [-10.385, 7.283, 1.038], [0.0, 5.92, 1.038], [-2.077, 1.363, 1.038], [-8.308, 4.557, 3.116], [-6.231, 8.88, 3.116], [-4.154, 4.557, 3.116], [-2.077, 8.88, 3.116], [-8.308, 10.478, 3.116], [-10.385, 8.88, 3.116], [0.0, 4.557, 3.116], [-2.077, 2.96, 3.116], [-8.308, 5.92, 5.193], [-6.231, 7.283, 5.193], [-4.154, 5.92, 5.193], [-2.077, 7.283, 5.193], [-12.462, 5.92, 5.193], [-10.385, 7.283, 5.193], [0.0, 5.92, 5.193], [-2.077, 1.363, 5.193], [0.011, 4.503, 7.244], [-4.153, 4.538, 7.2], [-8.338, 10.446, 7.233], [-8.295, 4.633, 7.33], [-2.103, 8.931, 7.21], [-2.084, 2.948, 7.28], [-6.203, 8.935, 7.264], [-10.394, 8.805, 7.347], [-0.0, 5.844, 9.311], [-8.34, 11.792, 9.291], [-4.209, 5.948, 9.193], [-2.085, 7.217, 9.155], [2.046, 7.267, 9.348], [-8.251, 5.962, 9.496], [-6.197, 7.404, 9.39], [-10.425, 7.214, 9.473], [-8.636, 10.372, 11.34], [-1.712, 8.672, 11.252], [-4.274, 4.844, 11.369], [0.062, 5.075, 11.727], [-2.631, 2.291, 11.773], [-10.354, 8.364, 11.893], [-8.173, 5.208, 11.975], [-5.374, 7.901, 11.899], [2.538, 5.904, 12.934], [-2.329, 4.685, 13.008], [-0.664, 7.085, 13.138], [-6.001, 5.661, 13.196], [-7.991, 7.668, 13.014], [-0.2, 2.84, 13.064], [-3.351, 9.01, 13.242], [-7.1, 10.402, 13.435], [-0.499, 1.11, 14.277], [-2.014, 8.031, 14.546], [-1.156, 3.907, 14.621], [-10.91, 7.063, 14.468], [-1.573, 5.852, 14.641], [-3.619, 6.471, 14.72], [-9.667, 9.556, 14.619], [-7.207, 6.682, 14.637], [-4.718, 3.694, 14.655], [-2.437, 2.063, 14.652], [-5.779, 8.305, 14.677], [-8.799, 5.198, 14.629], [0.537, 5.266, 14.858], [3.112, 6.079, 16.083], [-3.11, 8.973, 16.151], [0.003, 2.858, 16.142], [-4.312, 5.081, 16.193], [-10.334, 8.323, 16.115], [-2.257, 4.539, 16.275], [-8.292, 7.633, 16.177], [-6.281, 5.715, 16.221], [-5.103, 9.684, 16.158], [-0.951, 7.216, 16.237], [1.12, 6.695, 16.284], [-7.096, 10.36, 16.143], [-2.124, 8.079, 17.776], [-7.258, 6.736, 17.762], [-8.229, 11.203, 17.673], [-1.022, 3.681, 17.78], [-3.638, 6.484, 17.765], [-8.73, 5.07, 17.739], [-9.725, 9.562, 17.716], [-2.535, 2.091, 17.81], [-4.798, 3.827, 17.812], [-5.748, 8.34, 17.719], [-10.89, 6.931, 17.649], [0.483, 5.323, 17.809], [-5.181, 9.662, 19.292], [-10.346, 8.213, 19.272], [1.064, 6.646, 19.354], [-4.163, 5.174, 19.342], [-0.977, 7.283, 19.332], [-6.184, 5.831, 19.312], [-7.178, 10.324, 19.254], [0.076, 2.852, 19.321], [-3.175, 8.986, 19.306], [-8.329, 7.582, 19.316], [3.119, 6.088, 19.284], [-2.124, 4.573, 19.323], [-2.071, 8.139, 20.88], [-7.257, 6.687, 20.879], [-8.268, 11.147, 20.853], [-1.033, 3.72, 20.876], [-3.58, 6.516, 20.888], [-8.735, 5.06, 20.87], [-9.767, 9.518, 20.861], [-2.501, 2.079, 20.881], [-4.755, 3.864, 20.911], [-5.777, 8.334, 20.85], [-10.918, 6.852, 20.843], [0.458, 5.332, 20.884], [-5.172, 9.65, 22.398], [-10.378, 8.169, 22.403], [1.081, 6.67, 22.401], [-4.17, 5.203, 22.449], [-0.973, 7.288, 22.444], [-6.188, 5.84, 22.46], [-7.212, 10.248, 22.421], [0.049, 2.836, 22.422], [-3.147, 9.011, 22.432], [-8.329, 7.582, 22.425], [3.12, 6.062, 22.451], [-2.134, 4.577, 22.436]]}}], "notes_on_the_results": {"notes": ["at electron barriers under 0.17 eV the Fermi level is inside r²SCAN's own conduction band, whose electrons may hold the barrier up", "in 1 of its 4 cells the two crystals have mixed, so the interface isn't abrupt: the barrier there is that of the mixed layer found, and not of the contact's own crystal and face, and the interface energy includes the heat of that reaction, as far as this thin cell and short search let it go", "the search could add or remove atoms at the chemical potentials given, as if from a reservoir, and the interface energy includes what that gained; had the two crystals been their only source, with pure elements left over or the alloy's proportions shifted, the same cells would give 0.81 J/m², or less if those elements reacted in turn", "the calculated gap is 0.2 to 0.4 eV narrower than the measured one"]}, "run_times": ["structure search with the learned potential PET-MAD, 4 runs (202 to 218 atoms): 760 to 1,068 s each on 16 vCPUs (AMD EPYC).", "r²SCAN relaxation in our DFT code, 4 runs (202 to 218 atoms): 178 to 359 s each on 60 vCPUs (AMD EPYC, Intel Xeon).", "r²SCAN single point in our DFT code (210 atoms): 477 s on 60 vCPUs (AMD EPYC).", "r²SCAN single point in our DFT code, 3 runs (202 to 218 atoms): 179 to 208 s each on 60 vCPUs (AMD EPYC)."]}